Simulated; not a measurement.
{"series": "Responses to fields and strains: ZnO with n Cd on cation sites, in a cell of 48 formula units, as a film at +3% strain", "what_changes": "the number n", "about": "These values are gathered from the members' own records, and the series may have further members that aren't given here. A pair of members is compared in the methods that have both. The methods disagree on it if two put it in opposite orders, each by more than any stated margin, and it's otherwise too close to tell if one is within that margin. Signs are counted likewise. A percentage is null where the mean size is within the margin. Agreement between methods doesn't show that they're right.", "quantities": [{"quantity": "the wurtzite phase's static permittivity along c", "methods_and_checks": ["DFT, for one domain at 0 K, from structures that the learned potential PET-MAD proposed. Each functional has its own relaxations. Against measurements, the static permittivity of stress-free cells in r²SCAN+rVV10 had errors of +12 to +18% (2 values) in ZnO and its alloys."], "members": [{"member": "n = 0 (Zn48O48)", "r²SCAN+rVV10": 10.43, "r²SCAN": 10.49, "PBEsol": 11.67, "LDA": 10.9}, {"member": "n = 4 (Zn44Cd4O48)", "note": "Its own record lists a doubt. In PBEsol the wurtzite phase's gap is under 0.6 eV, where a functional's error in the gap can weigh heavily on the responses.", "r²SCAN+rVV10": 10.85, "r²SCAN": 10.9, "PBEsol": 12.22, "LDA": 11.43}, {"member": "n = 12 (Zn36Cd12O48)", "note": "Its own record lists a doubt. In PBEsol and LDA the wurtzite phase's gap is under 0.6 eV, where a functional's error in the gap can weigh heavily on the responses.", "r²SCAN+rVV10": 11.71, "r²SCAN": 11.75, "PBEsol": 13.41, "LDA": 12.55}], "agreement": {"margin": 0.05, "all methods": {"on_each_member's_sign": {"agree": 3, "disagree": 0}, "on_each_pair's_order": {"agree": 3, "disagree": 0}}, "r²SCAN against r²SCAN+rVV10": {"on_each_member's_sign": {"agree": 3, "disagree": 0}, "on_each_pair's_order": {"agree": 3, "disagree": 0}, "mean_difference": 0.05, "mean_absolute_difference_as_percent_of_the_mean_size": 0.5, "mean_absolute_difference_in_changes_between_members_as_percent_of_their_mean_size": 1.6}, "PBEsol against r²SCAN+rVV10": {"on_each_member's_sign": {"agree": 3, "disagree": 0}, "on_each_pair's_order": {"agree": 3, "disagree": 0}, "mean_difference": 1.44, "mean_absolute_difference_as_percent_of_the_mean_size": 13.1, "mean_absolute_difference_in_changes_between_members_as_percent_of_their_mean_size": 35.9}, "LDA against r²SCAN+rVV10": {"on_each_member's_sign": {"agree": 3, "disagree": 0}, "on_each_pair's_order": {"agree": 3, "disagree": 0}, "mean_difference": 0.63, "mean_absolute_difference_as_percent_of_the_mean_size": 5.7, "mean_absolute_difference_in_changes_between_members_as_percent_of_their_mean_size": 28.9}}}, {"quantity": "the wurtzite phase's e33, in C/m²", "methods_and_checks": ["DFT, for one domain at 0 K, from structures that the learned potential PET-MAD proposed. Each functional has its own relaxations. Against measurements, the constants e of stress-free cells in r²SCAN+rVV10 had errors of +9 to +43% (3 values) in ZnO and its alloys."], "members": [{"member": "n = 0 (Zn48O48)", "r²SCAN+rVV10": 1.83, "r²SCAN": 1.77, "PBEsol": 1.71, "LDA": 1.79}, {"member": "n = 4 (Zn44Cd4O48)", "note": "Its own record lists a doubt. In PBEsol the wurtzite phase's gap is under 0.6 eV, where a functional's error in the gap can weigh heavily on the responses.", "r²SCAN+rVV10": 1.9, "r²SCAN": 1.82, "PBEsol": 1.77, "LDA": 1.85}, {"member": "n = 12 (Zn36Cd12O48)", "note": "Its own record lists a doubt. In PBEsol and LDA the wurtzite phase's gap is under 0.6 eV, where a functional's error in the gap can weigh heavily on the responses.", "r²SCAN+rVV10": 2.03, "r²SCAN": 1.94, "PBEsol": 1.88, "LDA": 1.97}], "agreement": {"margin": 0.015, "all methods": {"on_each_member's_sign": {"agree": 3, "disagree": 0}, "on_each_pair's_order": {"agree": 3, "disagree": 0}}, "r²SCAN against r²SCAN+rVV10": {"on_each_member's_sign": {"agree": 3, "disagree": 0}, "on_each_pair's_order": {"agree": 3, "disagree": 0}, "mean_difference": -0.0767, "mean_absolute_difference_as_percent_of_the_mean_size": 4.0, "mean_absolute_difference_in_changes_between_members_as_percent_of_their_mean_size": 15.0}, "PBEsol against r²SCAN+rVV10": {"on_each_member's_sign": {"agree": 3, "disagree": 0}, "on_each_pair's_order": {"agree": 3, "disagree": 0}, "mean_difference": -0.133, "mean_absolute_difference_as_percent_of_the_mean_size": 6.9, "mean_absolute_difference_in_changes_between_members_as_percent_of_their_mean_size": 15.0}, "LDA against r²SCAN+rVV10": {"on_each_member's_sign": {"agree": 3, "disagree": 0}, "on_each_pair's_order": {"agree": 3, "disagree": 0}, "mean_difference": -0.05, "mean_absolute_difference_as_percent_of_the_mean_size": 2.6, "mean_absolute_difference_in_changes_between_members_as_percent_of_their_mean_size": 10.0}}}, {"quantity": "the wurtzite phase's d33 with its plane clamped, in pm/V", "methods_and_checks": ["DFT, for one domain at 0 K, from structures that the learned potential PET-MAD proposed. Each functional has its own relaxations. Against measurements, the constants d of stress-free cells in r²SCAN+rVV10 had errors of +71 to +122% (2 values) in ZnO and its alloys."], "members": [{"member": "n = 0 (Zn48O48)", "r²SCAN+rVV10": 11.49, "r²SCAN": 11.07, "PBEsol": 10.74, "LDA": 10.22}, {"member": "n = 4 (Zn44Cd4O48)", "note": "Its own record lists a doubt. In PBEsol the wurtzite phase's gap is under 0.6 eV, where a functional's error in the gap can weigh heavily on the responses.", "r²SCAN+rVV10": 12.86, "r²SCAN": 12.2, "PBEsol": 11.91, "LDA": 11.34}, {"member": "n = 12 (Zn36Cd12O48)", "note": "Its own record lists a doubt. In PBEsol and LDA the wurtzite phase's gap is under 0.6 eV, where a functional's error in the gap can weigh heavily on the responses.", "r²SCAN+rVV10": 15.86, "r²SCAN": 15.03, "PBEsol": 14.55, "LDA": 13.83}], "agreement": {"margin": 0.05, "all methods": {"on_each_member's_sign": {"agree": 3, "disagree": 0}, "on_each_pair's_order": {"agree": 3, "disagree": 0}}, "r²SCAN against r²SCAN+rVV10": {"on_each_member's_sign": {"agree": 3, "disagree": 0}, "on_each_pair's_order": {"agree": 3, "disagree": 0}, "mean_difference": -0.637, "mean_absolute_difference_as_percent_of_the_mean_size": 4.8, "mean_absolute_difference_in_changes_between_members_as_percent_of_their_mean_size": 9.4}, "PBEsol against r²SCAN+rVV10": {"on_each_member's_sign": {"agree": 3, "disagree": 0}, "on_each_pair's_order": {"agree": 3, "disagree": 0}, "mean_difference": -1.0, "mean_absolute_difference_as_percent_of_the_mean_size": 7.5, "mean_absolute_difference_in_changes_between_members_as_percent_of_their_mean_size": 12.8}, "LDA against r²SCAN+rVV10": {"on_each_member's_sign": {"agree": 3, "disagree": 0}, "on_each_pair's_order": {"agree": 3, "disagree": 0}, "mean_difference": -1.61, "mean_absolute_difference_as_percent_of_the_mean_size": 12.0, "mean_absolute_difference_in_changes_between_members_as_percent_of_their_mean_size": 17.4}}}, {"quantity": "the wurtzite phase's thickness coupling kt², in %", "methods_and_checks": ["DFT, for one domain at 0 K, from structures that the learned potential PET-MAD proposed. Each functional has its own relaxations. This quantity wasn't checked against measurements in ZnO."], "members": [{"member": "n = 0 (Zn48O48)", "r²SCAN+rVV10": 18.6, "r²SCAN": 17.5, "PBEsol": 15.1, "LDA": 15.9}, {"member": "n = 4 (Zn44Cd4O48)", "note": "Its own record lists a doubt. In PBEsol the wurtzite phase's gap is under 0.6 eV, where a functional's error in the gap can weigh heavily on the responses.", "r²SCAN+rVV10": 20.3, "r²SCAN": 18.7, "PBEsol": 16.3, "LDA": 17.2}, {"member": "n = 12 (Zn36Cd12O48)", "note": "Its own record lists a doubt. In PBEsol and LDA the wurtzite phase's gap is under 0.6 eV, where a functional's error in the gap can weigh heavily on the responses.", "r²SCAN+rVV10": 23.7, "r²SCAN": 21.9, "PBEsol": 18.8, "LDA": 19.7}], "agreement": {"margin": 0.15, "all methods": {"on_each_member's_sign": {"agree": 3, "disagree": 0}, "on_each_pair's_order": {"agree": 3, "disagree": 0}}, "r²SCAN against r²SCAN+rVV10": {"on_each_member's_sign": {"agree": 3, "disagree": 0}, "on_each_pair's_order": {"agree": 3, "disagree": 0}, "mean_difference": -1.5, "mean_absolute_difference_as_percent_of_the_mean_size": 7.2, "mean_absolute_difference_in_changes_between_members_as_percent_of_their_mean_size": 13.7}, "PBEsol against r²SCAN+rVV10": {"on_each_member's_sign": {"agree": 3, "disagree": 0}, "on_each_pair's_order": {"agree": 3, "disagree": 0}, "mean_difference": -4.13, "mean_absolute_difference_as_percent_of_the_mean_size": 19.8, "mean_absolute_difference_in_changes_between_members_as_percent_of_their_mean_size": 27.5}, "LDA against r²SCAN+rVV10": {"on_each_member's_sign": {"agree": 3, "disagree": 0}, "on_each_pair's_order": {"agree": 3, "disagree": 0}, "mean_difference": -3.27, "mean_absolute_difference_as_percent_of_the_mean_size": 15.7, "mean_absolute_difference_in_changes_between_members_as_percent_of_their_mean_size": 25.5}}}, {"quantity": "the wurtzite phase's C33, in GPa", "methods_and_checks": ["DFT, for one domain at 0 K, from structures that the learned potential PET-MAD proposed. Each functional has its own relaxations. Against measurements, the stiffness of stress-free cells in r²SCAN+rVV10 had errors of −19 to +14% (5 values) in ZnO and its alloys."], "members": [{"member": "n = 0 (Zn48O48)", "r²SCAN+rVV10": 160.0, "r²SCAN": 160.0, "PBEsol": 159.0, "LDA": 175.0}, {"member": "n = 4 (Zn44Cd4O48)", "note": "Its own record lists a doubt. In PBEsol the wurtzite phase's gap is under 0.6 eV, where a functional's error in the gap can weigh heavily on the responses.", "r²SCAN+rVV10": 148.0, "r²SCAN": 149.0, "PBEsol": 149.0, "LDA": 163.0}, {"member": "n = 12 (Zn36Cd12O48)", "note": "Its own record lists a doubt. In PBEsol and LDA the wurtzite phase's gap is under 0.6 eV, where a functional's error in the gap can weigh heavily on the responses.", "r²SCAN+rVV10": 128.0, "r²SCAN": 129.0, "PBEsol": 130.0, "LDA": 142.0}], "agreement": {"margin": 1.5, "all methods": {"on_each_member's_sign": {"agree": 3, "disagree": 0}, "on_each_pair's_order": {"agree": 3, "disagree": 0}}, "r²SCAN against r²SCAN+rVV10": {"on_each_member's_sign": {"agree": 3, "disagree": 0}, "on_each_pair's_order": {"agree": 3, "disagree": 0}, "mean_difference": 0.667, "mean_absolute_difference_as_percent_of_the_mean_size": 0.5, "mean_absolute_difference_in_changes_between_members_as_percent_of_their_mean_size": 3.1}, "PBEsol against r²SCAN+rVV10": {"on_each_member's_sign": {"agree": 3, "disagree": 0}, "on_each_pair's_order": {"agree": 3, "disagree": 0}, "mean_difference": 0.667, "mean_absolute_difference_as_percent_of_the_mean_size": 0.9, "mean_absolute_difference_in_changes_between_members_as_percent_of_their_mean_size": 9.4}, "LDA against r²SCAN+rVV10": {"on_each_member's_sign": {"agree": 3, "disagree": 0}, "on_each_pair's_order": {"agree": 3, "disagree": 0}, "mean_difference": 14.7, "mean_absolute_difference_as_percent_of_the_mean_size": 10.1, "mean_absolute_difference_in_changes_between_members_as_percent_of_their_mean_size": 3.1}}}]}